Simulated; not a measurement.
{"formula": "In2TaBr8", "space_group": "P-1", "property": "effective masses", "method": {"name": "r²SCAN+rVV10 without spin–orbit coupling or phonons, as the bare bands' conductivity masses, averaged over each edge's carriers at 300 K", "program": "The DFT code and BoltzTraP2 26.3.1", "known_error": "We have no test on magnets, whose masses depend strongly on the functional."}, "notes": ["A carrier's mass is the harmonic mean over directions.", "The distance to the next band is the least at one k-point, among the states within 0.1 eV of the edge.", "Spin–orbit coupling on its heavy atoms can change the masses markedly.", "The moments are held in their order, which a real crystal may have lost at 300 K. Another order, even of nearly the same energy, can halve or double a heavy mass.", "Values are capped at 50 mₑ. A heavier mass is only rough, and the interpolation's noise can make it far too light.", "The remaining notes are on the crystal's structure and ground state.", "Without a U, the gap in r²SCAN+rVV10 of a compound with moments on an open d shell can be several times too narrow.", "The magnetic orders were compared without spin–orbit coupling, which is strong on Ta, and can change which is lowest.", "r²SCAN+rVV10 can choose the wrong magnetic order, or give one to a crystal that really has none."], "caution": "Some of these results are doubtful; see the notes after them.", "values": {"electron_mass_mₑ": 0.38, "electron_masses_by_direction_mₑ": {"at 3° from [011]": 0.14, "at 3° from the normal to the bc plane": 2.0, "at 8° from [01−1]": 7.2}, "electron_mass_within_layers_mₑ": 0.26, "electron_density_of_states_mass_mₑ": 1.2, "effective_density_of_conduction_states_at_300_K_per_cm3": 3.3e+19, "distance_to_the_next_conduction_band_of_its_spin_eV": 0.36, "hole_mass_mₑ": 1.1, "hole_masses_by_direction_mₑ": {"along [011]": 0.38, "at 11° from the normal to the bc plane": 11, "at 12° from [01−1]": "over 50"}, "hole_mass_within_layers_mₑ": 0.74, "hole_density_of_states_mass_mₑ": 4.3, "effective_density_of_valence_states_at_300_K_per_cm3": 2.2e+20, "distance_to_the_next_valence_band_of_its_spin_eV": 1.29}, "structure": {"cell": {"a": 5.946, "b": 7.684, "c": 8.353, "alpha": 102.84, "beta": 106.97, "gamma": 86.89}, "sites": [["In", "2i", 0.1661, 0.4102, 0.416], ["Ta", "1a", 0, 0, 0], ["Br", "2i", 0.2043, 0.7164, 0.8897], ["Br", "2i", 0.3321, 0.0885, 0.2862], ["Br", "2i", 0.1898, 0.1763, 0.8577], ["Br", "2i", 0.4218, 0.5985, 0.306]], "relaxed_in": "r²SCAN+rVV10", "starting_structure": "a calculated one from the Alexandria database"}, "ground_state": {"method": "r²SCAN+rVV10", "program": "dft", "energy_above_hull_meV_per_atom": 80, "magnetic_order": "antiferromagnetic"}, "notes_on_the_results": {"notes": ["Holes: 0.38 mₑ along [011], 11.3 at 11° from the normal to the bc plane and 69 at 12° from [01−1], with a harmonic mean of 1.10. Within the layers the mass runs from 0.38 mₑ along [011] to 11.3 at 12° from a, with a harmonic mean of 0.74. Their density-of-states mass, with all bands and valleys, is 4.25 mₑ. At the edge's own wavevector, the next band of its spin lies 1.53 eV lower. Among the states within 0.1 eV of the edge, that vertical distance falls to about 1.29 eV.", "The gap of these bands, 0.64 eV, is well under HSE06's, 1.16, so a light band's mass is probably too light.", "The magnetic cell is twice as large as the crystal's primitive cell. That folds the bands, so the next band can be the same one, brought from another wavevector.", "The remaining notes are on the crystal's structure and ground state.", "The crystal's relaxation moved far from the starting structure."]}, "run_times": {"this_property": ["r²SCAN+rVV10 single point with band energies, 5 runs (22 atoms, 72 k-points, spin-polarised): from 68 s (bands at 50 k-points) to 3.6 min (bands at 320 k-points) on 16 vCPUs (Intel Xeon), summing to 12 min.", "BoltzTraP2, band interpolation and Boltzmann transport (22 atoms, 6 bands, 576 irreducible k-points): 6 s on 4 vCPUs (AMD EPYC).", "Together these used 3.1 vCPU-hours."]}}